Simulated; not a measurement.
{"formula": "MgSiO3", "space_group": "R-3", "property": "Bader charges", "method": {"name": "r²SCAN, with Bader's analysis of the density", "program": "our DFT code", "known_error": "In our tests on over 100 crystals, our DFT code's and VASP's mean charges of an element differed by 0.01 e in the median, and by about 0.3 e at most, in perchlorates, where our DFT code's match a calculation with all the electrons."}, "notes": ["A Bader charge is not an oxidation state: in a salt it's usually smaller, and in an alloy it also counts how the atoms share the space.", "Our own script averages the atoms' charges, and gives any maximum of the density on a bond between two like atoms of a non-metal or metalloid to those atoms.", "The remaining notes are on the crystal's structure and ground state.", "The gap in r²SCAN is typically 20 to 30% too narrow, by our tests."], "structure": {"cell": {"a": 4.731, "c": 13.562}, "sites": [["Mg", "6c", 0, 0, 0.1404], ["Si", "6c", 0, 0, 0.3422], ["O", "18f", 0.0113, 0.3807, 0.9264]], "relaxed_in": "r²SCAN", "starting_structure": "a calculated one from the Materials Project"}, "values": {"mean_charges_e": {"Mg": 1.76, "Si": 3.32, "O": -1.69}, "mean_basin_volumes_Å3": {"Mg": 4.5, "Si": 2.5, "O": 12.2}}, "ground_state": {"method": "r²SCAN", "program": "our DFT code", "energy_above_hull_meV_per_atom": 109, "magnetic_order": "none"}, "notes_on_the_results": {"notes": ["The remaining notes are on the crystal's structure and ground state.", "The crystal lies 109 meV per atom above another structure of this formula, a measured one (COD 1548551) in space group P2_1/c."]}, "run_times": {"this_property": ["Our DFT code, r²SCAN single point with Bader charges (10 atoms, 448 k-points): 12 s on 4 vCPUs (AMD EPYC)."]}}